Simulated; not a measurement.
{"formula": "Ba2SmInSe5", "space_group": "Cmc2_1", "property": "relaxed structure and ground state", "method": {"name": "optB88-vdW", "program": "VASP 6.6.1", "in_general": "The crystal is relaxed with density functional theory in VASP, a plane-wave PAW code, using optB88-vdW, a nonlocal van der Waals functional, with spin. DFT starts from a learned potential's guess (PET-MAD or PET-OMat) where that lies near the starting structure, and from the starting structure too where the guess goes far. A few collinear magnetic orders are tried wherever a moment survives, and the relaxation keeps the starting symmetry unless such an order lowers it. All this is at 0 K, for perfectly ordered crystals, without zero-point energy, spin–orbit coupling or a Hubbard U. VASP gives the energies, forces and stresses, and our own optimiser moves the atoms and the cell, with the stress corrected for the finite cutoff.", "caveats": ["Sm's empty 4f level may really lie below the conduction band, and narrow the gap.", "Holding 4f in the core can leave false steps in formation energy against La and Lu, which keep it in the valence. We haven't measured them in optB88-vdW. A frozen 4f shell overstates the lanthanides' contraction. In our r²SCAN tests against measured cells, insulators' volumes were typically 2% too large with Pr or Nd and 1 to 2% too small with Dy to Tm, against 0.5% too large with Y, La or Lu.", "Our PAW files hold the 4f electrons of Sm in the core, as those of a trivalent ion, so its 4f moments and levels are left out unless a method treats that shell by name."]}, "notes": ["Sm is calculated as trivalent, with its 4f electrons held in the core, so their moment and levels are left out."], "structure": {"cell": {"a": 4.324, "b": 19.013, "c": 13.362}, "sites": [["Ba", "4a", 0, 0.1167, 0], ["Ba", "4a", 0, 0.1315, 0.3677], ["Sm", "4a", 0, 0.211, 0.6652], ["In", "4a", 0, 0.4497, 0.2444], ["Se", "4a", 0, 0.0482, 0.6289], ["Se", "4a", 0, 0.2908, 0.0208], ["Se", "4a", 0, 0.3141, 0.3171], ["Se", "4a", 0, 0.3589, 0.6814], ["Se", "4a", 0, 0.4943, 0.9185]], "relaxed_in": "optB88-vdW", "starting_structure": "a measured one from the Crystallography Open Database", "before_relaxation": {"space_group": "Cmc2_1", "cell": {"a": 4.287, "b": 18.805, "c": 13.25}, "sites": [["Ba", "4a", 0, 0.1162, 0], ["Ba", "4a", 0, 0.1312, 0.3675], ["Sm", "4a", 0, 0.2108, 0.6642], ["In", "4a", 0, 0.4486, 0.2447], ["Se", "4a", 0, 0.0481, 0.6324], ["Se", "4a", 0, 0.291, 0.0208], ["Se", "4a", 0, 0.3143, 0.3153], ["Se", "4a", 0, 0.3588, 0.6814], ["Se", "4a", 0, 0.4948, 0.9163]]}}, "values": {"volume_Å3_per_atom": 30.52, "density_g_per_cm3": 5.65, "formation_energy_eV_per_atom": -1.727, "band_gap_eV": 0.96, "least_direct_gap_eV": 0.96, "magnetic_order_without_4f_moments": "none"}, "measured": ["Measured at 153 K: a = 4.287 Å, b = 18.805 Å and c = 13.250 Å (Yin et al., Inorganic Chemistry, 2012; COD 4329520). The relaxed volume is 2.8% larger. In the measured cell, the relaxed fractional coordinates put every atom within 0.05 Å of its measured place."], "notes_on_the_results": {"notes": ["Relaxed Ba₂SmInSe₅: space group Cmc2_1, 18 atoms in the primitive cell, 30.52 Å³ per atom, 5.65 g/cm³", "Neighbours: Ba1 and Ba2 have 8 Se at 3.28 to 3.83 Å. Sm has 6 Se at 2.82 to 3.13 Å [SmSe₆ octahedron, uneven bonds, angles 83 to 96°]. In has 4 Se (1 at 2.56, 2 at 2.66 and 1 at 2.75 Å) [InSe₄, with angles of 94, 103, 109 and 121°]. Se1 has 2 In at 2.66 Å (109° apart), 1 Sm at 3.13 Å and 2 Ba at 3.58 and 3.83 Å. Se2 has 2 Sm at 2.90 Å (96° apart) and 3 Ba at 3.32 Å. Se3 has 1 In at 2.75 Å, 2 Sm at 3.00 Å and 3 Ba (2 at 3.52 and 1 at 3.54 Å). Se4 has 1 Sm at 2.82 Å and 4 Ba (2 at 3.28 and 2 at 3.30 Å). Se5 has 1 In at 2.56 Å and 4 Ba (2 at 3.30 and 2 at 3.36 Å). The shortest Sm–In distance is 3.89 Å.", "Formation energy: −1.727 eV per atom, from bcc Ba (space group Im-3m), rhombohedral Sm (space group R-3m), tetragonal In (space group I4/mmm) and trigonal Se (space group P3_121).", "Holding 4f in the core can leave false steps in formation energy against La and Lu, which keep it in the valence. We haven't measured them in optB88-vdW. A frozen 4f shell overstates the lanthanides' contraction. In our r²SCAN tests against measured cells, insulators' volumes were typically 2% too large with Pr or Nd and 1 to 2% too small with Dy to Tm, against 0.5% too large with Y, La or Lu. Sm's empty 4f level may really lie below the conduction band, and narrow the gap.", "Magnetism: no moments survive from a start with parallel spins. Sm's 4f moment is left out, since its 4f electrons are held in the core.", "Band gap (optB88-vdW): 0.96 eV, direct, at Γ."]}, "run_times": {"this_calculation": ["The learned potential PET-OMat, first guess at the structure, which DFT may not use (18 atoms): 9 s on 4 vCPUs (AMD EPYC).", "VASP, optB88-vdW single point, 3 runs (18 atoms): from 94 s (10 k-points, spin-polarised, light settings) to 4.0 min (80 k-points) on 32 vCPUs, summing to 7.7 min.", "The learned potential PET-OMat, finite-difference Hessian to precondition DFT's relaxation, 2 runs (18 atoms): 9 s each on 4 vCPUs (Intel Xeon).", "VASP, optB88-vdW relaxation, 2 runs (18 atoms): 3.4 min (10 k-points, 4 steps) and 3.5 min (20 k-points, 3 steps) on 32 vCPUs (AMD EPYC).", "VASP, optB88-vdW single point with band energies (18 atoms, 81 k-points, bands at 73 k-points): 7.6 min on 32 vCPUs (AMD EPYC).", "Together these used 12 vCPU-hours."]}}